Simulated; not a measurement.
{"step": "Ru(CH2CHCHCH2)(CO)2* → Ru(CO)2* + CH2CHCHCH2*", "face": "Ru(0001)", "about": "Part of a network of reactions for the thermal atomic layer deposition of Ru on itself. The slab was cut from the crystal at rev-vdW-DF2's lattice (a = 2.711, c = 4.276 Å), and is 6.4 Å thick, with its lowest 50% of atoms held. In rev-vdW-DF2's tests of this slab with Cl, CO and an adatom, a finer k-mesh than the energies' moved an energy of adsorption by up to 0.01 eV (0.5%), a wider cell (where the site was the same) by 0.01 eV (0.6%), and more held layers by 0.07 eV (3.3%), where the percentages are of those energies' mean size.", "method": "Plane-wave PAW DFT in our DFT code. rev-vdW-DF2 made the structures and vibrations, from starts that learned potentials proposed, and r²SCAN+rVV10, optB88-vdW and RPBE are single points on those structures. optB88-vdW is close kin to rev-vdW-DF2, so their agreement shows little, and RPBE has no dispersion, so it binds large fragments too weakly. A star marks what is adsorbed. Each fragment is alone in its cell on a clean face, where a film that grows is crowded and rough. Energies are electronic, with no zero-point energy unless they say so. The slab is Ru64, with its lowest 32 atoms held, in a cell of 1.02 nm² by 25 Å, with a dipole correction. Its k-mesh is 2×2 shifted for structures and 3×3 shifted for energies, which are extrapolated from a Gaussian smearing of 0.2 eV. Each energy had a search for lower electronic states. rev-vdW-DF2's also tested for a magnet, and the other methods have spin only where it found one. Wavenumbers are with the slab held still, so by the reduced mass the stretch of a bond to one of its atoms is too low, by up to about half where that atom is much the lighter. Reactants and products are each at their lowest found, and apart, from runs that aren't among those timed here. Atoms count as bonded within 1.22 times the sum of their covalent radii plus 0.1 Å, and hollows of different stacking aren't told apart.", "search": "The learned potential PET-MAD began 32 scans, and refined the lowest, which it also tried at 24 other places. Another learned potential climbed from 32 copies of the lowest tops. DFT tried 4 of the lowest paths, and a lower one may exist. Moves between sites and conformers are taken to be faster than the step. One calculator jumped between all these structures, which is the likely cause of any warning on its trajectory's energy.", "known_errors": ["Against 15 barriers of small molecules on Ru, Rh, Ir and NiAl, derived from measurements (three are those of functionals that match molecular beams, one of them RPBE), the mean absolute error was 0.41 eV (46% of the mean size) in rev-vdW-DF2, 0.50 (55%) in r²SCAN+rVV10, 0.35 (39%) in optB88-vdW and 0.16 (18%) in RPBE. On average rev-vdW-DF2 put the 7 from the gas 0.56 eV (77%) too low, the 5 splittings on the surface 0.29 eV (31%) too low and the 3 recombinations 0.28 eV (22%) too high. In rev-vdW-DF2, 29 differences between them of over 0.2 eV (0.87 on average) were 58% off, and 86% had the right sign. So rev-vdW-DF2 missed our pass mark (0.2 eV and 25%, with differences under 50% off and 85% right in sign). RPBE met it. Trends between faces are barely tested. No measured case had a halogen, a precursor or a large ligand, or was on Mo or a silicide.", "In all 26 whole reactions that were checked against tabulated enthalpies (of metal halides, carbonyls and RuO₄), all four methods put the way from the gaseous precursor to the film too far uphill, by a mean 1.6 to 1.9 eV a molecule (47% to 57% of the mean size). Their spread doesn't show this error, and how it's shared among the steps is unknown.", "A random 162 steps were searched again on PET-MAD alone, about three times as hard and from another seed. In rev-vdW-DF2 its top was over 0.1 eV lower (about 14% of a typical barrier) in 24, and that much higher in 11. Only 10 of the lower ones were converged saddles that lead to the products, and those were at most 0.5 eV lower.", "As a test of the program alone, VASP made r²SCAN+rVV10 single points on the same structures for 1099 steps of smaller fragments without spin. Its barriers differed from our DFT code's by a mean 0.004 eV (0.6% of their mean size), and by at most 0.03."], "outcome": "The top is a saddle that was converged on DFT's forces, with a negative curvature along its mode. DFT relaxations from its two sides gave the structures before and after it. Those could stop at 0.05 eV/Å, so either may be a shelf and no true minimum.", "top_above_the_reactants_eV": {"rev-vdW-DF2": 0.3, "r²SCAN+rVV10": 0.24, "optB88-vdW": 0.42, "RPBE": 0.63, "range": "0.39 eV, 98% of their mean size (0.18 eV without RPBE)"}, "reaction_energy_eV": {"rev-vdW-DF2": -0.38, "r²SCAN+rVV10": -0.52, "optB88-vdW": -0.17, "RPBE": 0.14, "range": "0.66 eV, 218% of their mean size (0.35 eV without RPBE)", "signs": "differ, but only by RPBE's"}, "rates": {"about": "By transition-state theory, at kT/h over the highest in free energy of the top and the two sides, with no tunnelling, diffusion or count of equivalent paths. Where two fragments meet, a constant is per site, and is to be multiplied by both coverages. The adsorbate's atoms vibrate harmonically on a rigid slab, with imaginary modes and those under 50 cm⁻¹ raised to that, which understates the entropy of what is loosely bound.", "°C": [200, 300, 400], "forward": {"rev-vdW-DF2_zero_point_change_to_the_top_eV": -0.09, "rev-vdW-DF2_prefactor_over_the_top_at_300_°C_per_s": "4.5e+12", "log10_rate_constant_per_s": {"rev-vdW-DF2": [10.4, 10.8, 11.1], "r²SCAN+rVV10": [11.0, 11.3, 11.5], "optB88-vdW": [9.1, 9.8, 10.2], "RPBE": [6.8, 7.9, 8.6], "range": [4.2, 3.4, 2.9], "range_without_RPBE": [1.9, 1.5, 1.3]}}, "backward": {"rev-vdW-DF2_zero_point_change_to_the_top_eV": -0.01, "rev-vdW-DF2_prefactor_over_the_top_at_300_°C_per_s": "2.8e+13", "log10_rate_constant_per_s": {"rev-vdW-DF2": [6.3, 7.6, 8.5], "r²SCAN+rVV10": [5.5, 6.9, 7.9], "optB88-vdW": [7.3, 8.4, 9.2], "RPBE": [8.3, 9.2, 9.9], "range": [2.8, 2.3, 2.0], "range_without_RPBE": [1.8, 1.5, 1.3]}}}, "in_rev-vdW-DF2": {"apart": {"Ru(CH2CHCHCH2)(CO)2*": "Ru to 3 Ru; C to 2 Ru; H to 1 Ru; C to 1 Ru (×2)", "Ru(CO)2*": "Ru to 3 Ru; C to 2 Ru; O to 1 Ru; C to 3 Ru", "CH2CHCHCH2*": "C to 1 Ru (×2); C to 3 Ru (×2)"}, "along_the_path": {"before": {"eV_against_the_top_on_the_structures_mesh": -0.13, "parting_Ru1–C9_Å": 2.43, "bonded": "Ru to 4 Ru; C to 3 Ru (×2); C to 1 Ru (×2); C to 2 Ru; O to 1 Ru"}, "top": {"eV_against_the_top_on_the_structures_mesh": 0.0, "parting_Ru1–C9_Å": 3.73, "bonded": "Ru to 3 Ru; C to 2 Ru (×2); C to 1 Ru (×2); H to 1 Ru; C to 3 Ru; O to 1 Ru"}, "after": {"eV_against_the_top_on_the_structures_mesh": -0.26, "parting_Ru1–C9_Å": 4.17, "bonded": "Ru to 3 Ru; C to 2 Ru (×2); C to 1 Ru (×3); H to 1 Ru; C to 3 Ru; O to 1 Ru"}}, "at_the_top": {"bonds_to_the_slab_Å": {"Ru1–Ru(s)": [2.46, 2.6, 2.95], "C2–Ru(s)": [2.26, 2.38], "C5–Ru(s)": [2.14], "C7–Ru(s)": [2.42, 2.44], "H8–Ru(s)": [2.0], "C9–Ru(s)": [2.19], "C12–Ru(s)": [2.1, 2.26, 2.34], "O13–Ru(s)": [2.24]}, "own_bonds_Å": {"C2–C5": 1.45, "C5–C7": 1.45, "C7–H8": 1.14, "C7–C9": 1.44, "Ru1–C12": 2.01, "C12–O13": 1.25, "Ru1–C14": 1.87, "C14–O15": 1.17}, "bader_charge_e": -1.08, "bader_charges_e": {"Ru1": 0.34, "C2": -0.24, "C5": -0.1, "C7": -0.15, "C9": -0.13, "C12": 0.37, "O13": -1.07, "C14": 0.81, "O15": -1.11}, "work_function_eV": {"clean": 5.3, "with_it": 4.74}, "d_band_centre_of_the_bonded_atoms_when_clean_eV": -1.46, "largest_move_of_a_slab_atom_Å": 0.1, "wavenumbers_cm-1": "29 43 67 87 105 114 144 165 167 240 286 296 300 325 334 362 409 410 440 472 487 502 652 683 788 860 881 955 1006 1040 1081 1101 1179 1229 1318 1371 1399 1412 1899 2473 2569 2938 2958 3031 3051", "structure_Å": "Ru1 0.00 0.00 2.09; C2 -5.21 0.67 1.84; H3 -5.24 1.67 2.31; H4 -6.20 0.14 2.01; C5 -4.03 -0.12 2.16; H6 -3.23 0.34 2.75; C7 -4.00 -1.55 1.94; H8 -5.01 -2.07 1.99; C9 -2.87 -2.38 2.24; H10 -2.03 -1.92 2.78; H11 -3.07 -3.41 2.56; C12 1.36 -1.39 1.61; O13 2.35 -1.89 2.19; C14 0.46 1.62 2.91; O15 0.88 2.54 3.48; Ru(s) 0.15 -2.16 0.08; Ru(s) -1.22 0.20 -0.03; Ru(s) 1.55 0.21 0.01; Ru(s) -3.90 0.21 0.05; Ru(s) -6.64 0.21 0.00; Ru(s) -2.57 -2.22 0.08; Ru(s) -5.28 -2.22 0.01; Ru(s) 2.89 -2.20 0.03"}}, "doubts": ["Some of these results are doubtful; see the notes after them."], "notes_on_the_results": {"doubts": ["Ru(CO)2* has a ligand that touches its Ru only by another atom than the usual C, which is 2.55 Å away.", "On a rigid slab the saddle has no imaginary mode, so its lowest one is left out of the rates."]}, "run_times": ["a search for a fragment's poses with the learned potential PET-MAD (79 atoms): 711 s on 16 vCPUs (AMD EPYC).", "a search for a step's saddles with the learned potential PET-MAD (79 atoms): 1,870 s on 16 vCPUs (AMD EPYC).", "rev-vdW-DF2 search for a saddle and its ends in our DFT code, with the learned potential PET-MAD choosing the steps, 2 runs (79 atoms): 691 to 1,362 s each on 16 vCPUs (AMD EPYC).", "rev-vdW-DF2 relaxation of a slab in our DFT code (64 atoms): 29 s on 16 vCPUs (AMD EPYC).", "rev-vdW-DF2 single point on a slab in our DFT code, with a search for lower electronic states, 3 runs (64 to 79 atoms): 18 to 439 s each on 16 vCPUs (AMD EPYC).", "r²SCAN+rVV10 single point on a slab in our DFT code, with a search for lower electronic states, 2 runs (64 to 79 atoms): 115 to 285 s each on 16 vCPUs (AMD EPYC).", "optB88-vdW single point on a slab in our DFT code, with a search for lower electronic states, 2 runs (64 to 79 atoms): 35 to 76 s each on 16 vCPUs (AMD EPYC).", "RPBE single point on a slab in our DFT code, with a search for lower electronic states, 2 runs (64 to 79 atoms): 31 to 74 s each on 16 vCPUs (AMD EPYC).", "searches for saddles and their ends with a learned potential, and not DFT (79 atoms): 25 s on one shared H100.", "rev-vdW-DF2 force constants of an adsorbate by finite differences in our DFT code, 3 runs (79 atoms): 642 to 799 s each on 16 vCPUs (AMD EPYC)."]}